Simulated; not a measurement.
{"formula": "Ba3Fe2PtO9", "space_group": "P-3m1", "property": "plasma frequency and Fermi velocity", "method": {"name": "r²SCAN+U (U = 2.5 eV on Fe)", "program": "The DFT code and BoltzTraP2 26.3.1", "known_error": "In our tests on 28 metals, its plasma frequencies missed the measured ones by 13% in the median and were mostly too high, most of all in the magnets Fe and FeSn, at 1.7 and 2.6 times the measured."}, "notes": ["BoltzTraP2 interpolated the bands from 449 irreducible k-points. The sums over the Fermi surface are at 300 K, without spin–orbit coupling. The plasma frequency is Drude's, unscreened. All electrons are taken to have one mean free path λ, which isn't calculated. Correlations that make electrons heavier are left out.", "These figures depend on the U, and this method can leave a real Mott insulator metallic.", "These are the figures of the magnetic order that is given, and can change much with that order.", "The remaining notes are on the crystal's structure and ground state.", "A non-collinear magnetic order, of which none was calculated, may be lower.", "The magnetic orders were compared without spin–orbit coupling, which is strong on Pt, and can change which is lowest.", "r²SCAN+U can choose the wrong magnetic order, or give one to a crystal that really has none."], "caution": "Some of these results are doubtful; see the notes after them.", "structure": {"cell": {"a": 5.698, "c": 7.019}, "sites": [["Ba", "1a", 0, 0, 0], ["Ba", "2d", "1/3", "2/3", 0.3336], ["Fe", "2d", "1/3", "2/3", 0.8547], ["Pt", "1b", 0, 0, 0.5], ["O", "3e", 0.5, 0, 0], ["O", "6i", 0.1632, 0.8368, 0.6623]], "relaxed_in": "r²SCAN+U (U = 2.5 eV on Fe)", "starting_structure": "a calculated one from the Alexandria database"}, "values": {"plasma_frequency_eV": 1.11, "rms_fermi_velocity_1e5_m_per_s": 1.47, "resistivity_times_mean_free_path_1e-16_ohm_m2": 66.5, "lowest_plasma_frequency_eV": 0.1, "highest_plasma_frequency_eV": 1.35, "resistivity_times_mean_free_path_along_best_axis_1e-16_ohm_m2": 44.5, "resistivity_times_mean_free_path_along_worst_axis_1e-16_ohm_m2": null}, "ground_state": {"method": "r²SCAN+U", "program": "dft", "energy_above_hull_meV_per_atom": 21, "magnetic_order": "antiferromagnetic"}, "notes_on_the_results": {"notes": ["The plasma frequency is 1.35 eV in the ab plane and 0.10 along c, with a root mean square of 1.11. On their own k-mesh, these sums have 0.28 states per eV and atom at the Fermi level.", "The resistivity times λ is 44.5 × 10⁻¹⁶ Ω m² in the ab plane and 5100 along c, with a harmonic mean of 66.5. A product of over 999 isn't given as a value, since it is only rough, and the k-mesh's noise can make it far too low.", "A plasma frequency under 0.2 eV may be mostly the k-mesh's noise.", "The remaining notes are on the crystal's structure and ground state.", "Another structure of this formula, one built by analogy with a form of Ba₃Fe₂TiO₉, in space group P6_3mc, lies 20 meV per atom below the crystal.", "Against the structure on which the magnetic orders were first compared, the lowest one's relaxation shifts atoms by up to 0.09 Å.", "The ground state's Fermi level lies about 0.3 eV below a gap of about 1.9 eV, with 4 holes between them for every 30 atoms.", "The crystal comes out as a metal with its U, which suits insulators: a U favours moments, and an order of charges or orbitals that would open a gap can be missed."]}, "run_times": {"this_property": ["r²SCAN+U single point with band energies, 8 runs (30 atoms, 243 k-points, spin-polarised): from 52 s (bands at 69 k-points) to 2.6 min (bands at 320 k-points) on 16 vCPUs (AMD EPYC), summing to 14 min.", "BoltzTraP2, band interpolation and Boltzmann transport, 4 runs (30 atoms, 16 bands): from 3 s (183 irreducible k-points) to 5 s (449 irreducible k-points) on 4 vCPUs, summing to 17 s.", "Together these used 3.7 vCPU-hours."]}}